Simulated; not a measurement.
{"formula": "LaAl2Ge2", "space_group": "P-3m1", "property": "electric field gradients and quadrupole couplings", "method": {"name": "r²SCAN", "program": "dft", "known_error": "In our tests on 74 crystals, 83 quadrupole couplings of various elements lay typically 10% from the measured ones, and within 25% four times in five, though small ones can be far off."}, "notes": ["The gradients are for atoms at rest. Vzz is the tensor's principal value of largest size. A coupling is the size of eQVzz/h, for the isotope's tabulated quadrupole moment Q (Stone, IAEA, INDC(NDS)-0833, 2021)."], "caution": "Some of these results are doubtful; see the notes after them.", "values": {"sites": {"La": {"Vzz_1e21_V_per_m2": -0.71, "asymmetry": 0.0, "isotope": "139La", "quadrupole_coupling_size_MHz": 3.52, "highest_NQR_line_MHz": 0.754}, "Al": {"Vzz_1e21_V_per_m2": -0.42, "asymmetry": 0.0, "Vzz_axis": "along c (towards a neighbouring Ge)", "isotope": "27Al", "quadrupole_coupling_size_MHz": 1.5, "highest_NQR_line_MHz": 0.449}, "Ge": {"Vzz_1e21_V_per_m2": -2.54, "asymmetry": 0.0, "isotope": "73Ge", "quadrupole_coupling_size_MHz": 12.0, "highest_NQR_line_MHz": 2.01}}}, "structure": {"cell": {"a": 4.286, "c": 7.069}, "sites": [["La", "1a", 0, 0, 0], ["Al", "2d", "1/3", "2/3", 0.3643], ["Ge", "2d", "1/3", "2/3", 0.7271]], "relaxed_in": "r²SCAN", "starting_structure": "a measured one from the Crystallography Open Database"}, "ground_state": {"method": "r²SCAN", "program": "dft", "energy_above_hull_meV_per_atom": 0, "magnetic_order": "none"}, "notes_on_the_results": {"notes": ["By Löwdin's projections, Al's p orbital along the axis of Vzz holds 0.64 electrons, and the two across it 0.61 each on average. These counts move charge from anions to cations, so they compare only between sites with like neighbours, and to about 0.03 electron. So small an imbalance says little about the gradient.", "At La and Ge, a coarser mesh of k-points may change the gradient by up to a quarter, or by 0.04 × 10²¹ V/m² where it is small."]}, "run_times": {"this_property": ["r²SCAN single point with electric field gradients (5 atoms, 4,356 k-points): 9 s on 16 vCPUs (AMD EPYC).", "r²SCAN single point with electric field gradients (5 atoms, 2,025 k-points): 7 s on 4 vCPUs (AMD EPYC).", "r²SCAN single point (5 atoms, 972 k-points): 6 s on 4 vCPUs (AMD EPYC).", "Together these used 3.3 vCPU-minutes."]}}